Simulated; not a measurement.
{"formula": "Pd5Ge2", "space_group": "C2/c", "property": "optical response and colour of a metal", "method": {"name": "r²SCAN", "program": "dft", "known_error": "In our tests on 21 metals, its reflectance near 633 nm missed the measured one by 4 percentage points in the median, but by 19 to 28 in copper, TiN and AuAl₂, and in an earlier test by 38 in VN."}, "notes": ["The spectrum is that of independent particles, without local fields or spin–orbit coupling. The free electrons' damping isn't calculated, but taken as 0.1 eV. The transitions between bands are smeared by 0.1 eV, and their lifetimes, which would smooth peaks and dips, are left out.", "A reflectance is a flat surface's at normal incidence, and the colour is that of its mirror reflection in daylight. They and ε are means over polarisations. The film is free-standing and has that mean ε, and the sunlight is AM1.5G. The sphere is far smaller than the wavelength, and a value for a range is a mean over photon energy.", "The lowest plasmon is taken as the first energy at which ε₁ rises through zero with an ε₂ under 2, or under 5 if that zero is sharp."], "values": {"unscreened_plasma_energy_of_free_electrons_eV": 3.33, "least_unscreened_plasma_energy_over_polarisations_eV": 2.76, "polarisation_of_plasmon_and_onset": "in the direction in which the crystal conducts best", "lowest_plasmon_eV": null, "interband_onset_eV": null, "reflectance_percent": {"450 nm": 49, "550 nm": 53, "633 nm": 56, "650 nm": 56}, "permittivity_at_633_nm": {"ε1": -3.2, "ε2": 19}, "interband_ε2": {"0.5 eV": 87, "0.75 eV": 52, "1 eV": 41, "1.25 eV": 34, "1.5 eV": 25, "2 eV": 18, "3 eV": 12, "5 eV": 6.8}, "plasmonic_quality_−ε1/ε2_at_633_nm": 0.17, "colour_CIELAB": {"L*": 78, "a*": 1, "b*": 4, "C*": 4}, "sunlight_absorbed_by_an_opaque_piece_percent": 41, "daylight_through_a_10_nm_film_percent": 27, "width_of_hyperbolic_range_eV": 0.0, "absorption_of_a_small_sphere_in_water_um2_per_um3": {"400 to 700 nm": 17, "700 to 1350 nm": 5.2}, "mean_interband_ε2_from_800_to_2500_nm": 45}, "structure": {"cell": {"a": 12.81, "b": 6.162, "c": 5.475, "beta": 95.67}, "sites": [["Pd", "4e", 0, 0.0216, 0.25], ["Pd", "8f", 0.0928, 0.3603, 0.9795], ["Pd", "8f", 0.2232, 0.0497, 0.2749], ["Ge", "8f", 0.1115, 0.2505, 0.54]], "relaxed_in": "r²SCAN", "starting_structure": "a calculated one from the Alexandria database"}, "ground_state": {"method": "r²SCAN", "program": "dft", "energy_above_hull_meV_per_atom": 49, "magnetic_order": "none"}, "notes_on_the_results": {"notes": ["The free electrons' plasma energy is 3.33 eV (3.6 along b, 3.5 at 6° from a and 2.8 nearly perpendicular to the ab plane). The plasmon is given for light polarised in the direction in which the crystal conducts best. That polarisation's ε₁ first rises through zero at 8.24 eV, but with an ε₂ of 3.4 that is too damped to count as a plasmon. With such a loss a zero counts only if its width is under a fifth of its energy, and this one's width is more than that energy. That polarisation has no plasmon up to 24 eV.", "For light polarised in the direction in which the crystal conducts best, the ε₂ of the transitions between bands is already over 1 at 0.3 eV, the lowest energy that is looked at, so no onset is given.", "At 633 nm, by axis, ε is −5.6 + 20i along b, −4.4 + 19i nearly perpendicular to the ab plane and 0.44 + 17i at 7° from a. Depending on the polarisation, the reflectance runs from 51 to 60%, a contrast of 8 points by the unrounded values.", "The absorption of a small sphere of it in water has no strong, clear peak between 0.5 and 5 eV, but rises to 66 μm² per μm³ by 5 eV. The sphere's plasmon needs ε₁ near −3.5 and a small ε₂.", "From 6.95 eV to 8 eV, the highest that is looked at, ε₁ is negative for one polarisation and positive for another, and that is the widest of several such stretches. But to count as hyperbolic it has to be larger in size than ε₂ in both, and no such range is 0.05 eV wide. Within that stretch it comes nearest at 7.44 eV, where ε is −0.47 + 4.0i along b and 0.35 + 3.8i at 36° from c.", "The remaining notes are on the crystal's structure and ground state.", "Another structure of this formula, one built by analogy with a form of Ni₅Ge₂, in space group P6_3cm, lies 16 meV per atom below the crystal."]}, "run_times": {"this_property": ["r²SCAN single point with independent-particle optics (14 atoms, 288 k-points, 144-point k-mesh for the optics, 236 bands, k·p interpolation between the k-points): 81 s on 16 vCPUs (AMD EPYC)."]}}